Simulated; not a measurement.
{"formula": "Zn2NBr", "space_group": "Pna2_1", "property": "orbital make-up of the electronic states", "method": {"name": "r²SCAN, with Löwdin's projections of the states", "program": "our DFT code", "known_error": "In our tests on 61 crystals, our DFT code and VASP agreed within 0.05 eV on a centre and 1 point on a share nine times in ten, but another choice of orbitals often changes a share by 10 to 60% of itself, and typically moves a centre by 0.1 eV, or by 0.3 for an early metal's d and 0.7 for a metal's p."}, "notes": ["Our DFT code projects the states on free atoms' orbitals, made orthogonal by Löwdin's method, and our own script averages over energy, so counts and shares are approximate.", "A shell's centre is the mean energy of the middle 80% of its filled states, over all its element's atoms, and its marks are the means around their 10% and 90% points. Its count includes its share of the bonds, so a formally empty shell has one too.", "What a shell has below the lowest energy that is counted, as in the 2s bands of N, O and F, is left out, so its count can be short.", "In our tests against measurement (in arXiv:1505.05245 and arXiv:2007.11150), r²SCAN put the d states of Zn and Cd 1.6 to 3.2 eV too high.", "Energies are from the valence-band top, and states are counted down to −12 eV, or −17 for Zn 3d. A shell may have gaps between its marks, so its centre is a mean and needn't be a level. Weight in a distant band can pull a mark far out, and the centre too.", "The shares of the highest filled and the lowest empty state are means over any states that are degenerate with them. Those within 0.3 eV can differ, since a flatter band nearby can outweigh that state.", "These states are calculated without spin–orbit coupling, which would split Br 4p.", "The remaining notes are on the crystal's structure and ground state.", "The gap in r²SCAN is typically 20 to 30% too narrow, by our tests."], "caution": "Some of these results are doubtful; see the notes after them.", "values": {"filled_shells": {"Zn 3d": {"electrons_per_atom": 9.9, "centre_eV": -5.44, "lower_mark_eV": -6.2, "upper_mark_eV": -4.3}, "N 2p": {"electrons_per_atom": 4.9, "centre_eV": -2.34, "lower_mark_eV": -6.3, "upper_mark_eV": -0.4}, "Br 4p": {"electrons_per_atom": 5.7, "centre_eV": -1.94, "lower_mark_eV": -4.0, "upper_mark_eV": -0.6}}, "shares_within_0.3_eV_of_the_valence_band_top_percent": {"N 2p": 48, "Br 4p": 34, "Zn 3d": 12, "the rest": 6}, "shares_within_0.3_eV_of_the_conduction_band_bottom_percent": {"Zn 3d": 5, "Br 4p": 3, "N 2p": 3, "the rest": 89}, "shares_of_the_highest_filled_state_percent": {"N 2p": 49, "Br 4p": 31, "Zn 3d": 14, "the rest": 6}, "shares_of_the_lowest_empty_state_percent": {"Zn 3d": 6, "Br 4p": 1, "the rest": 93}}, "structure": {"cell": {"a": 6.207, "b": 7.639, "c": 6.087}, "sites": [["Zn", "4a", 0.0076, 0.0118, 0], ["Zn", "4a", 0.1252, 0.6789, 0.2236], ["N", "4a", 0.0726, 0.1275, 0.7384], ["Br", "4a", 0.0845, 0.6156, 0.7423]], "relaxed_in": "r²SCAN", "starting_structure": "a calculated one from the Materials Project"}, "ground_state": {"method": "r²SCAN", "program": "our DFT code", "energy_above_hull_meV_per_atom": 0, "magnetic_order": "none"}, "notes_on_the_results": {"notes": ["The rest of the states lies in shells that aren't named, such as most elements' outer s, or in no orbital, as between the atoms. At the conduction-band bottom it is so large that the named shells are a poor description. Most metals' empty p shells aren't projected on, so their neighbours' counts and shares take in part of that weight."]}, "run_times": {"this_property": ["Our DFT code, r²SCAN single point with density of states (16 atoms, 4×4×4 k-mesh, 648-point k-mesh for the density of states): 36 s on 16 vCPUs (AMD EPYC)."]}}